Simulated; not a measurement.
{"formula": "CaMg2Bi2", "space_group": "P-3m1", "property": "Seebeck coefficient against doping and temperature", "of": {"carriers": "holes"}, "method": {"name": "Boltzmann equation at a constant relaxation time, on r²SCAN's bands with spin–orbit coupling and without rVV10", "program": "The DFT code and BoltzTraP2 26.3.1", "known_error": "In our tests on 18 doped crystals with gaps under 1 eV in r²SCAN, it missed 76 measured coefficients by 24 μV/K in the median, and nine in ten by under 100."}, "notes": ["BoltzTraP2 interpolated the bands from 456 k-points that symmetry leaves distinct, and misses further points near the edges by about 1 meV.", "Each mass is that of one parabolic band with as many holes and the same conductivity or Seebeck coefficient. Those are of the holes alone, and count the undoped crystal's own among them.", "The values without an axis are for grains of all orientations side by side.", "While one sign of carrier conducts, the coefficient depends on how the relaxation time changes with energy, and not on its length. The second set of values has scattering in proportion to the density of states, which in doped crystals missed measurements by more, nearly always falling short, and sometimes had the wrong sign.", "Doping only moves the Fermi level in the static crystal's bands, which is crude at 10²¹ per cm³. Phonon drag and polarons are left out, and whether the crystal can be so doped or so heated isn't calculated.", "The remaining notes are on the crystal's structure and ground state.", "The ground state's two gaps alone don't show whether spin–orbit coupling has inverted the bands.", "Without spin–orbit coupling, the gap in r²SCAN+rVV10 of a compound of Pb, Bi or Po can be far wider than the real one, as it is in PbTe and Bi₂Te₃.", "With spin–orbit coupling a gap in r²SCAN+rVV10 is usually too narrow, unless the bands are inverted, so it needn't be nearer the real one than the gap without."], "caution": "Some of these results are doubtful; see the notes after them.", "values": {"net_doping_per_cm3": [1e+18, 1e+19, 1e+20, 1e+21], "seebeck_coefficient_microvolt_per_K": {"300 K": [321, 162, 62, null], "600 K": [380, 264, 115, null], "900 K": [12, 263, 158, null]}, "seebeck_coefficient_with_scattering_by_density_of_states_microvolt_per_K": {"300 K": [217, 77, 31, null], "600 K": [335, 171, 62, null], "900 K": [242, 223, 92, null]}, "seebeck_coefficient_by_axis_microvolt_per_K": {"a": {"300 K": [360, 194, 66, null], "600 K": [354, 287, 122, null], "900 K": [-105, 243, 165, null]}, "c": {"300 K": [297, 136, 55, null], "600 K": [408, 239, 105, null], "900 K": [285, 290, 146, null]}}, "conductivity_over_relaxation_time_1e18_per_ohm_m_s": {"300 K": [0.12, 0.98, 7.7, null], "600 K": [0.1, 0.86, 7.5, null], "900 K": [0.44, 0.89, 7.1, null]}, "conductivity_over_relaxation_time_by_axis_1e18_per_ohm_m_s": {"a": {"300 K": [0.066, 0.65, 6.9, null], "600 K": [0.079, 0.67, 6.7, null], "900 K": [0.47, 0.78, 6.5, null]}, "c": {"300 K": [0.22, 1.6, 9.3, null], "600 K": [0.15, 1.2, 9.0, null], "900 K": [0.4, 1.1, 8.4, null]}}, "undoped_seebeck_coefficient_microvolt_per_K": {"300 K": 80, "600 K": -44, "900 K": -62}, "undoped_seebeck_coefficient_with_scattering_by_density_of_states_microvolt_per_K": {"300 K": 734, "600 K": 345, "900 K": 226}, "undoped_seebeck_coefficient_by_axis_microvolt_per_K": {"a": {"300 K": -379, "600 K": -231, "900 K": -180}, "c": {"300 K": 759, "600 K": 384, "900 K": 259}}, "undoped_conductivity_over_relaxation_time_1e18_per_ohm_m_s": {"300 K": 0.00012, "600 K": 0.045, "900 K": 0.44}, "undoped_conductivity_over_relaxation_time_by_axis_1e18_per_ohm_m_s": {"a": {"300 K": 0.0001, "600 K": 0.047, "900 K": 0.48}, "c": {"300 K": 0.00014, "600 K": 0.041, "900 K": 0.35}}, "undoped_carriers_of_each_sign_per_cm3": {"300 K": 560000000000000.0, "600 K": 2.6e+17, "900 K": 2.8e+18}, "fermi_level_below_the_valence_band_top_eV": {"300 K": [-0.02, 0.05, 0.2, null], "600 K": [-0.12, 0.0, 0.19, null], "900 K": [-0.16, -0.07, 0.16, null]}, "conductivity_mass_in_electron_masses": {"300 K": [0.24, 0.29, 0.36, null], "600 K": [0.31, 0.33, 0.38, null], "900 K": [0.35, 0.36, 0.4, null]}, "seebeck_mass_in_electron_masses": {"300 K": [0.26, 0.32, 0.45, null], "600 K": [0.36, 0.38, 0.46, null], "900 K": [0.42, 0.43, 0.47, null]}, "highest_power_factor_over_relaxation_time_1e10_W_per_m_K2_s": {"300 K": 3.2, "600 K": 9.9, "900 K": 18}, "doping_at_that_power_factor_per_cm3": {"300 K": 5e+19, "600 K": 9e+19, "900 K": 2e+20}, "seebeck_coefficient_at_that_power_factor_microvolt_per_K": {"300 K": 92, "600 K": 121, "900 K": 125}, "with_a_coefficient_of_at_least_100_microvolt_per_K": {"highest_power_factor_over_relaxation_time_1e10_W_per_m_K2_s": {"300 K": 3.2}, "doping_at_that_power_factor_per_cm3": {"300 K": 4e+19}, "seebeck_coefficient_at_that_power_factor_microvolt_per_K": {"300 K": 102}}, "gap_of_these_bands_eV": 0.5}, "structure": {"cell": {"a": 4.735, "c": 7.652}, "sites": [["Ca", "1a", 0, 0, 0], ["Mg", "2d", "1/3", "2/3", 0.3715], ["Bi", "2d", "1/3", "2/3", 0.7591]], "relaxed_in": "r²SCAN+rVV10", "starting_structure": "a measured one from the Crystallography Open Database"}, "ground_state": {"method": "r²SCAN+rVV10", "program": "dft", "energy_above_hull_meV_per_atom": 0, "magnetic_order": "none"}, "notes_on_the_results": {"notes": ["The undoped crystal's own electrons and holes change the coefficient by 10 μV/K or more up to 10¹⁸ per cm³ at 600 K and up to 10¹⁹ at 900 K, and the second set's often at heavier doping and lower temperature too. Those values hang on the gap, and on giving electrons and holes the same relaxation time. r²SCAN usually makes a gap too narrow. HSE06 gives these bands a gap of 0.51 eV.", "The bands have a gap of 0.50 eV, against a gap of 1.08 eV without spin–orbit coupling.", "Within 0.3 eV of their top, the valence bands have maxima at Γ (one valley) and at Γ (one valley, 0.09 eV lower).", "The undoped values hang on the gap, and the coefficient above all on the assumption that electrons and holes have the same relaxation time. At 600 and 900 K the two sets disagree even in its sign, so the bands alone don't settle it. At 300 K they hold only for a perfect crystal, since a real one's defects can outnumber so few carriers. At 300 K the coefficient can be tens of μV/K off, since the sums count no state over 18 kT from the Fermi level.", "A null Seebeck coefficient at one doping is where the Fermi level would lie over 0.5 eV beyond the gap, which wasn't calculated.", "The highest power factor is sought among the dopings of 10¹⁷ to 10²¹ per cm³ that give the coefficient the carriers' own sign, and leave the Fermi level within 0.5 eV of the gap. At 300 K its coefficient is under 100 μV/K in size, so the carriers' own conduction of heat would leave a poor thermoelectric."]}, "run_times": {"this_property": ["r²SCAN single point, 2 runs (5 atoms): 6 s (75 k-points) and 9 s (288 k-points) on 4 vCPUs (Intel Xeon).", "r²SCAN single point with band energies, 2 runs (5 atoms, 75 k-points): 6 s (bands at 25 k-points) and 10 s (bands at 68 k-points) on 4 vCPUs (Intel Xeon).", "r²SCAN+SOC single point with band energies (5 atoms, 75 k-points, bands at 38 k-points): 15 s on 4 vCPUs (AMD EPYC).", "r²SCAN+SOC single point with band energies, 3 runs (5 atoms, 75 k-points): from 13 s (bands at 129 k-points) to 19 s (bands at 133 k-points) on 16 vCPUs (AMD EPYC), summing to 48 s.", "BoltzTraP2, band interpolation and Boltzmann transport (5 atoms, 5 bands, 456 irreducible k-points): 19 s on 4 vCPUs (Intel Xeon).", "BoltzTraP2, band interpolation and search for valleys (5 atoms, 5 bands, 456 irreducible k-points): 16 s on 4 vCPUs (Intel Xeon).", "Together these used 18 vCPU-minutes."]}}